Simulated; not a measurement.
{"formula": "MnGe", "space_group": "P6_3/mmc", "property": "magnetocrystalline anisotropy and orbital moments", "method": {"name": "r²SCAN with spin–orbit coupling, in the projected form, by second variation, summed by tetrahedra, without the spins' canting", "program": "dft", "known_error": "On 20 ferromagnetic metals in our tests, given their measured structures and orders, it had the measured easy direction for 16 and the anisotropy constant within a factor of two for 10, but another order can reverse its sign. r²SCAN has no unique form for spins that can tilt. On 60 random magnets with small cells, in the DFT code but with smearing, older PAW data and coarser k-meshes, the spin–orbit part in its multicollinear form, which we trust less, differed from the projected form's by a median of 21%, and had the other sign for 6."}, "notes": ["The anisotropy is for 0 K, and includes the dipolar energy. We haven't tested the orbital moments against measurements.", "The remaining notes are on the crystal's structure and ground state.", "r²SCAN can give a metal moments that are too large, or that the real one lacks, and can choose the wrong order.", "r²SCAN's large moments on Mn made several metals' volumes over 5% too large in our tests."], "values": {"anisotropy_constant_MJ_per_m3": -0.069, "anisotropy_energy_meV_per_magnetic_atom": -0.014, "easy_plane_at_right_angles_to": "c", "direction_is_clear_of_the_k_point_error": true, "field_that_turns_it_out_of_the_plane_T": 0.16, "spin_magnetisation_T": 1.09, "orbital_moments_μB": {"spins along c": {"Mn": 0.01}, "spins along a": {"Mn": 0.016}}}, "measured": ["Measured on MnGe (cubic B20 (FeSi type), P213): saturation moment per atom 1 μB (ceramic, high-field magnetisation).", "Measured on MnGe (B20, P213): saturation moment per atom 0.95 μB (in a saturating field, 5 K, approximate; field-induced technical saturation above about 13 T, helimagnet, magnetization curves)."], "structure": {"cell": {"a": 3.587, "c": 5.847}, "sites": [["Mn", "2a", 0, 0, 0], ["Ge", "2c", "1/3", "2/3", 0.25]], "relaxed_in": "r²SCAN", "starting_structure": "a guess, made by putting other elements into another crystal's structure, and relaxing or resizing it with learned potentials"}, "ground_state": {"method": "r²SCAN", "program": "dft", "energy_above_hull_meV_per_atom": 30, "magnetic_order": "ferromagnetic"}, "notes_on_the_results": {"notes": ["Spin–orbit coupling is added to the collinear state by second variation. In r²SCAN the spin moments within atomic spheres are Mn 3.31, Ge −0.23 μB.", "The spins lie in the plane at right angles to c. Along c they cost 0.0140 meV per magnetic atom more, so K = −0.069 MJ/m³, to within about 0.009 from the k-points and how they are summed.", "In meV per magnetic atom, the energy along a less that along c is made of −0.0357 from spin–orbit coupling in second variation with smearing, −0.0012 from removing the smearing and +0.0229 from the dipolar fields between the atoms (without a sample's shape). Half the change in each element's spin–orbit energy is Mn −0.0468, Ge +0.0096. That splits what two elements cause together equally between them, and would add up to the first part if second order were exact.", "Orbital moments are means over a site's atoms, projected on orthogonalised (Löwdin) atomic orbitals, in second variation, and positive where parallel to the atom's spin.", "It counts as an easy plane, so no magnetic hardness is given.", "The dipolar part is summed over the spin density of the run without spin–orbit coupling. It leaves out each atom's field on itself, taking an atom to be all the points that lie nearest to it. With touching spheres as the atoms, it would be +0.0195 meV per magnetic atom, in place of +0.0229.", "In its projected form, r²SCAN sees the spin density only along the direction that is being tested, so a tilt of the spins away from that direction has no exchange field. Symmetry lets the spins cant when they lie along some of these directions. The projected form leaves out the energy of that canting, which can exceed the whole anisotropy, and reverse its sign.", "The finest k-mesh has 6,048 points. The directions' energies are summed on it by tetrahedra, which have no smearing but converge more slowly with the k-mesh. The density, the spin and orbital moments and the elements' shares have a Gaussian smearing of 0.1 eV. The PAW data and the cutoff, of 528 eV, are the defaults of the DFT code.", "The remaining notes are on the crystal's structure and ground state.", "The crystal's relaxation began in space group Cmcm with 4 atoms in the primitive cell, and ended within 0.03 Å of the higher symmetry of space group P6_3/mmc."]}, "run_times": {"this_property": ["r²SCAN single point (4 atoms, 756 k-points, spin-polarised): 21 s on 4 vCPUs (Intel Xeon).", "NumPy and SciPy, dipolar sum over the spin density: 2 s on 4 vCPUs (Intel Xeon).", "r²SCAN single point with force-theorem magnetic anisotropy, continued from the converged state (4 atoms, 756 k-points, 6,048-point k-mesh for the non-self-consistent bands, spin-polarised): 4.5 min on 4 vCPUs (Intel Xeon).", "Together these used 20 vCPU-minutes."]}}